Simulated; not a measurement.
{"formula": "Na6Be8O11", "space_group": "P-1", "property": "elastic stiffness", "method": {"name": "r²SCAN, from the stresses under strains of about 1% with the atoms relaxed, at 0 K", "program": "dft", "known_error": "In our tests of r²SCAN on semiconductors and insulators without moments, the bulk modulus was typically 6% from the measured one (167 crystals), and the shear modulus 4%, mostly too high (57)."}, "notes": ["The constants are the independent ones, in Voigt's notation, with x along a and y in the plane of a and b.", "The first three moduli are a polycrystal's, as Hill's means of Reuss's and Voigt's bounds, and they give the sound speeds and the Debye temperature. The hydrostatic bulk modulus is a single crystal's, in the limit of zero pressure. The minimum conductivity is Cahill's estimate of what vibrations alone would carry in the same solid fully disordered, at high temperature, and isn't the crystal's.", "An elastically stable crystal can still have unstable vibrations.", "The remaining notes are on the crystal's structure and ground state.", "The gap in r²SCAN is typically 20 to 30% too narrow, by our tests."], "caution": "Some of these results are doubtful; see the notes after them.", "structure": {"cell": {"a": 5.204, "b": 6.379, "c": 8.228, "alpha": 103.01, "beta": 94.43, "gamma": 103.22}, "sites": [["Na", "2i", 0.0337, 0.2584, 0.5812], ["Na", "2i", 0.1949, 0.7701, 0.7822], ["Na", "2i", 0.2208, 0.3866, 1.0003], ["Be", "2i", 0.1658, 0.9751, 0.1524], ["Be", "2i", 0.4447, 0.429, 0.3638], ["Be", "2i", 0.4642, 0.735, 0.2549], ["Be", "2i", 0.4763, 0.1364, 0.4493], ["O", "1a", 0, 0, 0], ["O", "2i", 0.2136, 0.7462, 0.149], ["O", "2i", 0.2589, 0.1723, 0.3115], ["O", "2i", 0.3311, 0.6124, 0.4914], ["O", "2i", 0.3633, 0.0501, 0.613], ["O", "2i", 0.4273, 0.4762, 0.7814]], "relaxed_in": "r²SCAN", "starting_structure": "a measured one from the Crystallography Open Database"}, "values": {"bulk_modulus_GPa": 74.5, "shear_modulus_GPa": 38.8, "young_modulus_GPa": 99.1, "poisson_ratio": 0.28, "elastically_stable": true, "elastic_constants_GPa": {"C11": 113, "C12": 44.1, "C13": 50.9, "C22": 182, "C23": 42.7, "C33": 154, "C44": 55.4, "C55": 45.6, "C66": 32.4, "C14": -9.8, "C15": 12.4, "C16": -6.3, "C24": 8.6, "C25": 0.5, "C26": -37.5, "C34": 16.9, "C35": 34.2, "C36": 3.4, "C45": -8.4, "C46": 12.7, "C56": -8.8}, "density_g_per_cm3": 2.5, "hydrostatic_bulk_modulus_GPa": 68.5, "bulk_modulus_bounds_GPa": [68.5, 80.5], "shear_modulus_bounds_GPa": [30.1, 47.4], "universal_anisotropy_index": 3.1, "bulk_over_shear_modulus": 1.92, "young_moduli_along_x_y_z_GPa": [85.7, 102, 91.4], "linear_compressibilities_along_x_y_z_per_TPa": [5.58, 4.37, 4.66], "longitudinal_sound_speed_km_per_s": 7.11, "transverse_sound_speed_km_per_s": 3.94, "mean_sound_speed_km_per_s": 4.39, "debye_temperature_K": 601, "minimum_lattice_thermal_conductivity_W_per_m_K": 1.8}, "ground_state": {"method": "r²SCAN", "program": "dft", "energy_above_hull_meV_per_atom": 4, "magnetic_order": "none"}, "notes_on_the_results": {"notes": ["The crystal is so anisotropic that its polycrystal's shear modulus, and what follows from that, is only a rough guide."]}, "run_times": {"this_property": ["r²SCAN relaxation in a fixed cell for the elastic constants, 13 runs (25 atoms, 72 k-points): from 14 s (5 steps) to 30 s (6 steps) on 16 vCPUs (AMD EPYC), summing to 4.1 min."]}}